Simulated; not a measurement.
{"formula": "SrAmHfTiO6", "space_group": "F-43m", "property": "relaxed structure and formation energy", "method": {"name": "r²SCAN+U (U = 1.4 eV on Ti)", "program": "dft", "known_error": "On oxides and halides with a U in our tests, it missed measured formation enthalpies by 0.03 eV per atom and volumes by 1% on average."}, "notes": ["DFT took every step of the relaxation. No distortion of lower symmetry was looked for, except any that an order of spins or orbitals brings, so the crystal may be unstable against one.", "The values with spin–orbit coupling rest on a further run, with no atom moved and the spins started along c. All the others leave it out. With Pa to Cm we haven't tested the coupling's effect on the formation energy against measurement, and it can differ much between functionals and between programs.", "The hull is built from a list of measured and predicted phases of these elements, in the same method. Most of those were relaxed by a learned potential and then loosely by DFT, which in a few left the potential's cell as it was.", "The energies of the metals with a U, and of O₂, F₂ and Cl₂, each have a shift that is fitted to measured formation enthalpies.", "The density takes Am's mass number as 243.", "Our list of phases has no other structure of this formula, so none was compared.", "Nearly all the compounds of Am from which the hull is built are copies of like elements' compounds, so a missing competing phase is likelier than usual.", "A partly filled 5f shell has several states in r²SCAN, and a calculation can end in one that is up to 0.1 eV per atom above the lowest, with another gap and another ranking of the magnetic orders. In our tests against measurement, r²SCAN bound trivalent americium too weakly, by about 0.8 eV for each Am atom, and tetravalent by 0.4. So it can make americium divalent where it really isn't.", "The moments on americium are the spins alone, without the orbital moment. In trivalent americium, the usual kind, the orbital moment cancels the spin, so americium may really have no moment.", "Americium has no stable isotope, so this crystal is radioactive.", "r²SCAN+U can choose the wrong magnetic order, or give one to a crystal that really has none."], "caution": "Some of these results are doubtful; see the notes after them.", "structure": {"cell": {"a": 8.028}, "sites": [["Sr", "4a", 0, 0, 0], ["Am", "4b", 0.5, 0.5, 0.5], ["Hf", "4c", 0.25, 0.25, 0.25], ["Ti", "4d", 0.75, 0.75, 0.75], ["O", "24g", 0.506, 0.25, 0.25]], "relaxed_in": "r²SCAN+U (U = 1.4 eV on Ti)", "before_relaxation": {"source": "a guess, made by putting other elements into another crystal's structure, with its cell estimated from like compounds, by learned potentials and a fit to DFT's volumes", "space_group": "F-43m", "cell": {"a": 8.065}, "sites": [["Sr", "4a", 0, 0, 0], ["Am", "4b", 0.5, 0.5, 0.5], ["Hf", "4c", 0.25, 0.25, 0.25], ["Ti", "4d", 0.75, 0.75, 0.75], ["O", "24g", 0.5055, 0.25, 0.25]]}}, "values": {"formation_energy_eV_per_atom": -3.492, "energy_above_hull_meV_per_atom": 54, "band_gap_eV": 0.0, "states_at_fermi_level_per_eV_per_atom": null, "unenhanced_sommerfeld_coefficient_mJ_per_K2_per_mol_of_atoms": null, "density_g_per_cm3": 8.38, "volume_Å3_per_atom": 12.93, "magnetic_order": "ferromagnetic", "kind_of_order_is_decided_in_this_method": true, "net_moment_μB_per_formula_unit": 7.0, "formation_energy_with_spin_orbit_eV_per_atom": -3.475, "band_gap_with_spin_orbit_eV": 0.0, "states_at_fermi_level_with_spin_orbit_per_eV_per_atom": null, "dimensions_of_bonding": 3, "is_polar": false, "nearest_neighbours_Å": {"Ti–O": 1.96, "Hf–O": 2.06, "Am–O": 2.84, "Sr–O": 2.84}, "neighbours": {"Sr": "12 O at 2.84 Å [SrO₁₂ cuboctahedron]", "Am": "12 O at 2.84 Å [AmO₁₂ cuboctahedron]", "Hf": "6 O at 2.06 Å [HfO₆ octahedron]", "Ti": "6 O at 1.96 Å [TiO₆ octahedron]", "O": "1 Ti at 1.96 Å, 1 Hf at 2.06 Å (Ti–O–Hf 180°), 2 Am at 2.84 Å and 2 Sr at 2.84 Å"}, "shortest_distances_of_other_pairs_Å": {"Sr–Hf": 3.48, "Sr–Ti": 3.48, "Am–Hf": 3.48, "Am–Ti": 3.48}, "lowest_mixture_of_other_formulas": [{"formula": "AmTiO3", "space_group": "Pnma", "share_of_atoms": 0.5, "formation_energy_eV_per_atom": -3.351, "structure_is_by_analogy": true}, {"formula": "SrHfO3", "space_group": "Pnma", "share_of_atoms": 0.5, "formation_energy_eV_per_atom": -3.741, "structure_is_from": "the Materials Project"}], "energy_above_that_mixture_meV_per_atom": 54}, "notes_on_the_results": {"notes": ["Through its 12 O, Sr shares faces with 6 Am, 4 Hf and 4 Ti, and corners with 12 Sr. Through its 12 O, Am shares faces with 6 Sr, 4 Hf and 4 Ti, and corners with 12 Am. Through its 6 O, Hf shares faces with 4 Sr and 4 Am, and corners with 6 Ti. Through its 6 O, Ti shares faces with 4 Sr and 4 Am, and corners with 6 Hf.", "The formation energy is relative to fcc Sr (ferromagnetic in r²SCAN, unlike the real metal; the moments lower that metal by about 8 meV per Sr atom), distorted double hcp Am (antiferromagnetic in r²SCAN, unlike the real metal), hcp Hf, Ti's fitted energy and O₂'s fitted energy.", "The relaxed crystal is itself among the listed phases, one built by analogy with a form of SrEuHfTiO₆.", "Occupations of the d shells' natural orbitals, out of 1 for each spin, with U = 1.4 eV on Ti: Ti, majority 0.29 × 2, 0.21 × 3 and minority 0.28 × 2, 0.15 × 3.", "Any gap is under 0.05 eV, as the valence and conduction bands touch or nearly do. r²SCAN puts the filled 5f levels of americium too high and the empty ones too low, which can close a gap, and then makes its magnetic order unreliable.", "With spin–orbit coupling it has no gap, as the valence and conduction bands, of both spins together, overlap by at least 0.20 eV. Without it there is none, as they touch.", "The crystal comes out as a metal with its U, which suits insulators: a U favours moments, and an order of charges or orbitals that would open a gap can be missed.", "No value is given for the states at the Fermi level or the Sommerfeld coefficient, since the states vary too steeply with energy there for an average to describe them."]}, "run_times": {"relaxation_and_ground_state": ["r²SCAN+U single point, 12 runs (spin-polarised): from 23 s (10 atoms, 4×4×4 k-mesh) to 73 s (10 atoms, 864 k-points) on 4 vCPUs (Intel Xeon), summing to 8.7 min.", "r²SCAN+U single point, 4 runs (spin-polarised): from 29 s (20 atoms, 108 k-points, light settings) to 6.5 min (40 atoms, 216 k-points) on 16 vCPUs (Intel Xeon), summing to 9.6 min.", "r²SCAN+U relaxation (10 atoms, 7×7×7 k-mesh, spin-polarised, 5 steps): 41 s on 16 vCPUs (Intel Xeon).", "r²SCAN+U single point with band energies, 2 runs (10 atoms, 864 k-points, spin-polarised): 40 s (bands at 73 k-points) and 47 s (bands at 201 k-points) on 16 vCPUs (Intel Xeon).", "r²SCAN+U single point with band energies, 2 runs (10 atoms, 864 k-points, spin-polarised): 88 s (bands at 17 k-points) and 1.7 min (bands at 2 k-points) on 4 vCPUs (Intel Xeon).", "r²SCAN+U single point with density of states (10 atoms, 5×5×5 k-mesh, 10×10×10 k-mesh for the density of states, spin-polarised): 56 s on 4 vCPUs (Intel Xeon).", "r²SCAN+U+SOC single point with density of states (10 atoms, 5×5×5 k-mesh, 10×10×10 k-mesh for the density of states): 2.1 min on 16 vCPUs (Intel Xeon).", "r²SCAN+U+SOC single point with band energies (10 atoms, 5×5×5 k-mesh, bands at 12 k-points): 2.5 min on 4 vCPUs (Intel Xeon).", "Together these used 4.7 vCPU-hours."]}}